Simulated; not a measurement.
{"formula": "Ba2PaAmO6", "space_group": "R-3m", "property": "relaxed structure and formation energy", "method": {"name": "r²SCAN", "program": "dft", "known_error": "On compounds of Pa to Cm in our tests, with or without rVV10, it missed over 50 measured formation enthalpies by 0.07 to 0.08 eV per atom and 147 volumes by 2.2% on average."}, "notes": ["DFT took every step of the relaxation. No distortion of lower symmetry was looked for, except any that an order of spins or orbitals brings, so the crystal may be unstable against one.", "The values with spin–orbit coupling rest on a further run, with no atom moved and the spins started along c. All the others leave it out. With Pa to Cm we haven't tested the coupling's effect on the formation energy against measurement, and it can differ much between functionals and between programs.", "The hull is built from a list of measured and predicted phases of these elements, in the same method. Most of those were relaxed by a learned potential and then loosely by DFT, which in a few left the potential's cell as it was.", "In our tests the cohesive energies of Th to Cm missed by up to 1 eV per atom.", "The density takes Am's mass number as 243.", "Nearly all the compounds of Am from which the hull is built are copies of like elements' compounds, so a missing competing phase is likelier than usual.", "Few compounds of Pa have been made, so a missing competing phase is likelier than usual.", "A partly filled 5f shell has several states in r²SCAN, and a calculation can end in one that is up to 0.1 eV per atom above the lowest, with another gap and another ranking of the magnetic orders. An order of the 5f electrons can distort a crystal far more here than it really does: in our tests it strained a cubic one by 3.5%. In our tests against measurement, r²SCAN bound trivalent americium too weakly, by about 0.8 eV for each Am atom, and tetravalent by 0.4. So it can make americium divalent where it really isn't.", "The moments on americium are the spins alone, without the orbital moment. In trivalent americium, the usual kind, the orbital moment cancels the spin, so americium may really have no moment.", "Its gap is called direct or indirect in the zone of the magnetic cell, which is twice as large as the crystal's primitive cell and folds its bands. r²SCAN puts the filled 5f levels of americium too high and the empty ones too low, so the real gap may be much wider than r²SCAN's, as it was by 1.5 to 2 eV in our tests of three dioxides.", "Its two gaps alone don't show whether spin–orbit coupling has inverted the bands.", "With spin–orbit coupling a gap in r²SCAN is usually too narrow, unless the bands are inverted, so it needn't be nearer the real one than the gap without.", "r²SCAN can choose the wrong magnetic order, or give one to a crystal that really has none."], "caution": "Some of these results are doubtful; see the notes after them.", "structure": {"cell": {"a": 6.344, "c": 15.379}, "sites": [["Ba", "6c", 0, 0, 0.2401], ["Pa", "3a", 0, 0, 0], ["Am", "3b", 0, 0, 0.5], ["O", "18h", 0.1572, 0.8428, 0.0853]], "relaxed_in": "r²SCAN", "before_relaxation": {"source": "a guess, made by putting other elements into another crystal's structure, with its cell estimated from like compounds, by learned potentials and a fit to DFT's volumes", "space_group": "Fm-3m", "cell": {"a": 8.935}, "sites": [["Ba", "8c", 0.25, 0.25, 0.25], ["Pa", "4a", 0, 0, 0], ["Am", "4b", 0.5, 0.5, 0.5], ["O", "24e", 0.2429, 0, 0]]}}, "values": {"formation_energy_eV_per_atom": -3.391, "energy_above_hull_meV_per_atom": 29, "cohesive_energy_eV_per_atom": 6.37, "band_gap_eV": 0.69, "gap_is_direct": false, "least_direct_gap_eV": 0.81, "density_g_per_cm3": 7.85, "volume_Å3_per_atom": 17.87, "magnetic_order": "antiferromagnetic", "kind_of_order_is_decided_in_this_method": true, "net_moment_μB_per_formula_unit": 0.0, "formation_energy_with_spin_orbit_eV_per_atom": -3.423, "band_gap_with_spin_orbit_eV": 0.44, "dimensions_of_bonding": 3, "is_polar": false, "nearest_neighbours_Å": {"Pa–O": 2.17, "Am–O": 2.3, "Ba–O": 2.94}, "neighbours": {"Ba": "12 O (3 at 2.94, 6 at 3.18 and 3 at 3.36 Å) [BaO₁₂ cuboctahedron]", "Pa": "6 O at 2.17 Å [PaO₆ octahedron]", "Am": "6 O at 2.30 Å [AmO₆ octahedron, angles 87 to 93°]", "O": "1 Pa at 2.17 Å, 1 Am at 2.30 Å and 4 Ba (1 at 2.94, 2 at 3.18 and 1 at 3.36 Å)"}, "shortest_distances_of_other_pairs_Å": {"Ba–Pa": 3.69, "Ba–Am": 3.83}, "lowest_mixture_of_other_formulas": [{"formula": "Ba4Pa2O9", "space_group": "P2_1/c", "share_of_atoms": 0.75, "formation_energy_eV_per_atom": -3.489, "structure_is_by_analogy": true}, {"formula": "Am2O3", "space_group": "Ia-3", "share_of_atoms": 0.25, "formation_energy_eV_per_atom": -3.215}], "energy_above_that_mixture_meV_per_atom": 29}, "notes_on_the_results": {"notes": ["The crystal's relaxation began in space group Fm-3m with 10 atoms in the primitive cell, and didn't keep that symmetry.", "Through its 12 O, Ba shares faces with 6 Ba, 4 Pa and 4 Am, and corners with 12 Ba. Through its 6 O, Pa shares faces with 8 Ba, and corners with 6 Am. Through its 6 O, Am shares faces with 8 Ba, and corners with 6 Pa.", "The formation energy is relative to bcc Ba, tetragonal Pa, distorted double hcp Am (antiferromagnetic in r²SCAN, unlike the real metal) and O₂ molecules.", "Another structure of this formula, one built by analogy with a form of Ba₂SmPaO₆, in space group Fm-3m, lies 4 meV per atom above the crystal, which counts as a tie, and has nearly the same volume.", "Protactinium and americium have no stable isotopes, so this crystal is radioactive."]}, "run_times": {"relaxation_and_ground_state": ["r²SCAN single point, 9 runs (10 atoms, spin-polarised): from 7 s (5×5×5 k-mesh, light settings) to 31 s (8×8×8 k-mesh) on 4 vCPUs, summing to 2.5 min.", "r²SCAN single point, 6 runs (spin-polarised): from 15 s (20 atoms, 108 k-points) to 4.8 min (40 atoms, 64 k-points, light settings) on 16 vCPUs, summing to 7.1 min.", "r²SCAN relaxation, 6 runs (spin-polarised): from 15 s (10 atoms, 6×6×6 k-mesh, 2 steps) to 83 s (20 atoms, 64 k-points, 11 steps) on 16 vCPUs, summing to 4.1 min.", "r²SCAN single point with band energies, 3 runs (20 atoms, spin-polarised): from 19 s (32 k-points, bands at 10 k-points) to 34 s (108 k-points, bands at 49 k-points) on 16 vCPUs (Intel Xeon), summing to 86 s.", "r²SCAN+SOC single point with band energies, 2 runs (20 atoms, 32 k-points): 77 s (bands at 10 k-points) and 9.0 min (with a search for the band edges over many further k-points) on 16 vCPUs.", "Together these used 6.3 vCPU-hours."]}}